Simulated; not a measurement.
{"material": "amorphous SiO₂/largely crystalline HfO₂ with an oxide layer of 50% Mo and 50% Ta", "family": "dipole layers between amorphous silica and largely crystalline hafnia", "design": {"dopant": "Mo", "codopant": "Ta", "share": 50}, "added_cations_1e14_per_cm2": {"Mo": 3.63, "Ta": 3.63}, "method": "Learned potentials made this structure. NEP89 quenched the two films, and PET-MAD relaxed them, and then, with every mass set to 25 u, melted the middle of the stack at 5000 K, held it at 3200 K for 4.5 ps, cooled it to 1400 K in 9 ps and then to 100 K, and relaxed it. r²SCAN at 500 eV (PAW, Γ point, dipole correction) then relaxed it for up to 12 steps, towards 0.12 eV/Å. Atoms tagged 0 stayed where the potentials put them, and those tagged 2 moved as one body. The undoped stacks' and crystalline oxides' values were calculated beforehand in the DFT code, with the same PAW files. A threshold shift is the vacuum step of a blank, which is the same stack with a layer of HfO₂, less this stack's.", "check_against_measurements": "This method missed its check: for six elements, differences between mean shifts were 0.32 V off, where 0.25 was allowed and predicting no change gives 0.44. That supports a large change's direction, and not its size. The other quantities are unchecked. No measured shift was compared for Mo.", "limits": "There is no silicon channel, gate metal or fixed charge, and the layer was put at the interface by hand. The potentials have no explicit long-range electrostatics. PET-MAD's energies favour large dipoles more than r²SCAN's do, so it probably exaggerates differences between layers. The slab's free faces can set its gap. The melt's height is fixed by an assumed volume for each oxide, which the added thickness mostly repeats.", "note": "This is one small glass. Its step scatters from glass to glass by 0.6 to 1.2 V, depending on the layer, so only the mean of many is a prediction. A state's shares are as the DFT code divides it among the atoms, and another division would give other shares.", "zero_of_the_shifts": "The blank only adds HfO₂ to HfO₂, which should shift nothing, yet its vacuum step lies 0.26 ± 0.05 V from that of the stack with no layer, for an unknown cause. So the zero of these shifts is unsure by about that much, and those from the blank were mostly more negative than the measured ones.", "threshold_shift_of_all_cells_V": {"mean": -0.344, "standard_error": 0.074, "cells": 125, "mean_from_the_stack_with_no_layer": -0.078}, "r2SCAN": {"vacuum_step_hafnia_less_silica_eV": -1.263, "slab_gap_eV": 1.696, "highest_filled_state_shares": {"O": 0.95, "Si": 0.0, "Hf": 0.04, "Ta": 0.0, "Mo": 0.0}, "lowest_empty_state_shares": {"O": 0.36, "Si": 0.0, "Hf": 0.04, "Ta": 0.01, "Mo": 0.59}, "threshold_shift_V": -0.66, "largest_force_left_eV_per_angstrom": 0.089, "dopants": {"Mo": {"effective_coordination_number": 4.4, "oxygen_bond_angstrom": 1.816, "share_of_its_oxygens_on_Si": 0.11, "share_of_its_oxygens_on_Hf": 0.61}, "Ta": {"effective_coordination_number": 5.38, "oxygen_bond_angstrom": 1.964, "share_of_its_oxygens_on_Si": 0.14, "share_of_its_oxygens_on_Hf": 0.64}}, "Si_O_Si_bridges": 45, "oxygens_on_one_Si": 6, "O_O_bonds": 0}, "structure_from_the_learned_potentials": {"cell_angstrom": [10.5, 10.5, 30.0], "elements": "O O O O O Si O Si O O O O Si O Si O Si O Si O O O O Si O Si Si Si O Si O O O Si O Si Si O Si Si O O Si O O Si O Si O O O O O O O Si Si O O O O Si O O O O O O Si O O Si O O O O Hf O Hf Hf Hf Hf O O O O O O O Hf O O O O O O Hf O Hf Hf O O O O O O Hf O O O O Hf O Hf O O O Hf O Hf O O O O Hf O O O O O Hf Hf Hf O O Hf Hf O O Hf O Hf Hf Hf O O O Ta O O Ta O O O O O O Mo O O O O Mo O Ta O O O O O O Mo Ta Mo", "tags": "111010001010100110011111111010010001111111010010001100111010000001000010112111222221212221211121221211112122112121212222221122122212111112112112111111111111111111111111111111", "positions_angstrom": [[5.907, 9.78, 12.827], [2.426, 7.751, 9.799], [2.917, 3.448, 11.809], [7.817, 4.798, 7.87], [1.951, 9.329, 14.059], [1.522, 1.25, 6.12], [5.402, 3.393, 7.613], [4.64, 0.647, 6.251], [8.217, 9.48, 13.946], [2.52, 8.545, 5.3], [3.899, 4.597, 9.65], [1.077, 5.396, 6.6], [4.441, 0.476, 9.351], [9.558, 6.74, 7.832], [8.636, 4.002, 6.714], [7.576, 2.839, 11.052], [2.718, 7.553, 11.396], [3.071, 0.876, 6.006], [10.462, 2.067, 8.473], [3.491, 6.148, 11.63], [10.266, 7.78, 14.477], [7.63, 6.85, 9.533], [3.686, 1.227, 12.904], [6.865, 3.901, 12.056], [9.343, 1.396, 9.457], [0.772, 8.491, 13.388], [5.176, 9.106, 11.537], [1.106, 8.886, 6.017], [7.06, 5.466, 11.626], [4.436, 5.568, 5.618], [0.708, 10.421, 5.557], [0.84, 3.053, 9.405], [4.964, 9.688, 5.617], [10.241, 6.297, 6.412], [1.336, 2.779, 5.514], [8.771, 9.513, 12.392], [2.926, 4.8, 10.95], [8.475, 0.474, 11.724], [4.101, 2.347, 11.829], [8.879, 1.869, 10.979], [1.328, 5.083, 10.814], [9.456, 4.969, 9.899], [2.011, 4.146, 6.146], [1.407, 7.455, 12.33], [1.316, 8.785, 7.644], [4.153, 4.334, 8.098], [4.275, 1.784, 10.29], [5.995, 3.208, 6.089], [0.04, 7.7, 5.634], [4.352, 5.691, 7.239], [8.238, 8.118, 11.719], [10.371, 9.488, 12.479], [7.597, 3.036, 5.983], [9.241, 5.176, 5.745], [3.006, 10.228, 9.179], [0.154, 4.035, 10.476], [7.218, 6.996, 11.078], [9.753, 3.099, 7.455], [5.772, 7.649, 11.232], [5.626, 4.54, 5.224], [3.855, 8.33, 7.538], [4.02, 8.399, 5.909], [4.667, 7.1, 5.172], [5.421, 1.825, 5.485], [1.115, 1.322, 7.665], [5.419, 10.004, 10.216], [2.792, 3.655, 7.5], [5.012, 0.698, 7.835], [2.661, 8.774, 8.561], [3.067, 4.83, 5.104], [9.876, 9.682, 16.421], [8.626, 5.834, 8.8], [2.324, 0.362, 21.224], [5.984, 5.451, 20.927], [2.247, 2.053, 24.894], [5.269, 5.543, 15.152], [4.213, 9.676, 20.765], [7.751, 0.108, 19.263], [7.497, 8.451, 24.467], [2.246, 5.865, 23.372], [0.497, 8.452, 24.47], [0.497, 3.2, 24.469], [7.497, 6.978, 23.079], [2.4, 8.323, 20.852], [0.496, 9.702, 22.885], [5.768, 6.056, 17.764], [0.498, 1.729, 23.08], [5.748, 7.306, 24.893], [0.497, 4.452, 22.887], [5.625, 6.929, 19.632], [9.245, 9.745, 24.841], [9.144, 2.998, 21.181], [0.691, 8.146, 19.12], [2.015, 5.736, 21.196], [9.246, 2.053, 24.893], [9.154, 7.397, 17.368], [3.998, 8.451, 24.471], [7.496, 1.728, 23.079], [5.656, 2.738, 18.062], [5.746, 5.864, 23.371], [8.432, 5.267, 18.863], [3.359, 10.488, 19.007], [7.467, 7.666, 19.469], [2.511, 10.323, 16.636], [2.246, 7.304, 24.896], [9.216, 5.708, 21.181], [5.746, 0.615, 23.369], [9.247, 7.304, 24.895], [5.775, 0.291, 21.212], [4.432, 2.538, 19.567], [3.995, 4.45, 22.888], [0.542, 9.672, 20.704], [7.496, 9.702, 22.884], [0.327, 4.207, 20.767], [3.995, 9.701, 22.886], [3.473, 6.512, 18.93], [2.244, 9.746, 24.844], [2.246, 0.616, 23.37], [0.497, 6.979, 23.08], [9.247, 0.616, 23.368], [5.746, 2.055, 24.894], [5.746, 4.496, 24.846], [2.957, 2.84, 15.092], [9.388, 8.37, 20.701], [7.496, 3.2, 24.47], [3.997, 1.728, 23.081], [0.931, 1.243, 15.126], [3.996, 6.977, 23.083], [7.494, 4.452, 22.886], [2.244, 4.495, 24.846], [9.067, 1.571, 19.596], [9.247, 5.865, 23.371], [7.479, 9.422, 20.765], [5.381, 3.295, 12.198], [9.1, 4.878, 15.728], [2.692, 0.545, 14.545], [2.62, 1.825, 19.686], [9.246, 4.494, 24.843], [5.617, 8.23, 21.171], [0.463, 0.706, 16.92], [5.747, 9.746, 24.843], [9.119, 3.806, 17.434], [7.702, 4.38, 20.725], [3.997, 3.2, 24.471], [9.331, 0.31, 21.252], [7.44, 3.988, 13.592], [2.177, 2.268, 17.732], [8.851, 8.303, 15.657], [7.368, 2.931, 19.228], [0.651, 3.89, 16.528], [4.224, 9.869, 17.365], [0.455, 0.558, 19.192], [1.872, 3.083, 20.921], [10.291, 3.291, 19.031], [4.201, 4.047, 17.307], [9.267, 1.787, 17.363], [6.786, 1.325, 14.667], [6.368, 10.211, 14.608], [10.026, 2.929, 11.539], [7.084, 9.348, 16.049], [7.587, 6.863, 15.051], [4.605, 10.176, 15.223], [4.41, 6.106, 16.573], [2.637, 5.577, 16.294], [9.316, 7.022, 19.207], [5.299, 0.922, 17.376], [3.621, 8.823, 11.859], [4.94, 8.766, 18.818], [0.514, 5.78, 19.247], [7.028, 3.787, 16.679], [4.173, 7.871, 16.506], [1.986, 6.872, 19.812], [7.364, 4.988, 15.168], [2.392, 3.658, 16.501]]}, "structure_after_r2SCAN": {"cell_angstrom": [10.5, 10.5, 30.0], "elements": "O O O O O Si O Si O O O O Si O Si O Si O Si O O O O Si O Si Si Si O Si O O O Si O Si Si O Si Si O O Si O O Si O Si O O O O O O O Si Si O O O O Si O O O O O O Si O O Si O O O O Hf O Hf Hf Hf Hf O O O O O O O Hf O O O O O O Hf O Hf Hf O O O O O O Hf O O O O Hf O Hf O O O Hf O Hf O O O O Hf O O O O O Hf Hf Hf O O Hf Hf O O Hf O Hf Hf Hf O O O Ta O O Ta O O O O O O Mo O O O O Mo O Ta O O O O O O Mo Ta Mo", "tags": "111010001010100110011111111010010001111111010010001100111010000001000010112111222221212221211121221211112122112121212222221122122212111112112112111111111111111111111111111111", "positions_angstrom": [[6.061, 9.855, 12.828], [2.476, 7.754, 9.81], [2.988, 3.457, 11.804], [7.817, 4.798, 7.87], [2.162, 9.532, 14.027], [1.522, 1.25, 6.12], [5.402, 3.393, 7.613], [4.64, 0.647, 6.251], [8.425, 9.488, 13.909], [2.52, 8.545, 5.3], [3.912, 4.609, 9.645], [1.077, 5.396, 6.6], [4.478, 0.471, 9.354], [9.558, 6.74, 7.832], [8.636, 4.002, 6.714], [7.64, 2.858, 11.043], [2.849, 7.585, 11.391], [3.071, 0.876, 6.006], [10.462, 2.067, 8.473], [3.577, 6.157, 11.618], [10.544, 7.943, 14.514], [7.653, 6.866, 9.536], [3.924, 1.288, 12.874], [6.984, 3.95, 12.058], [9.372, 1.392, 9.468], [0.999, 8.648, 13.389], [5.321, 9.154, 11.552], [1.106, 8.886, 6.017], [7.257, 5.519, 11.683], [4.436, 5.568, 5.618], [0.708, 10.421, 5.557], [0.848, 3.074, 9.384], [4.964, 9.688, 5.617], [10.241, 6.297, 6.412], [1.336, 2.779, 5.514], [8.966, 9.54, 12.358], [2.966, 4.818, 10.958], [8.579, 0.495, 11.736], [4.229, 2.419, 11.782], [8.943, 1.891, 10.984], [1.366, 5.093, 10.84], [9.489, 4.988, 9.891], [2.011, 4.146, 6.146], [1.586, 7.544, 12.383], [1.316, 8.785, 7.644], [4.153, 4.334, 8.098], [4.355, 1.808, 10.261], [5.995, 3.208, 6.089], [0.04, 7.7, 5.634], [4.352, 5.691, 7.239], [8.45, 8.145, 11.675], [10.564, 9.58, 12.441], [7.597, 3.036, 5.983], [9.241, 5.176, 5.745], [3.041, 10.218, 9.201], [0.191, 4.059, 10.468], [7.372, 7.038, 11.107], [9.753, 3.099, 7.455], [5.942, 7.695, 11.335], [5.626, 4.54, 5.224], [3.855, 8.33, 7.538], [4.02, 8.399, 5.909], [4.667, 7.1, 5.172], [5.421, 1.825, 5.485], [1.115, 1.322, 7.665], [5.502, 10.019, 10.199], [2.792, 3.655, 7.5], [5.012, 0.698, 7.835], [2.661, 8.774, 8.561], [3.067, 4.83, 5.104], [10.118, 9.904, 16.361], [8.626, 5.834, 8.8], [2.762, 0.599, 21.192], [6.455, 5.715, 20.883], [2.717, 2.303, 24.857], [5.676, 5.746, 15.107], [4.678, 9.934, 20.736], [8.22, 0.313, 19.226], [7.966, 8.701, 24.43], [2.715, 6.115, 23.335], [0.966, 8.702, 24.433], [0.966, 3.451, 24.432], [7.966, 7.228, 23.042], [2.859, 8.556, 20.796], [0.965, 9.953, 22.848], [6.225, 6.27, 17.739], [0.967, 1.98, 23.043], [6.217, 7.556, 24.856], [0.967, 4.702, 22.85], [6.074, 7.177, 19.58], [9.714, 9.995, 24.804], [9.615, 3.262, 21.148], [1.11, 8.364, 19.108], [2.486, 5.988, 21.162], [9.715, 2.303, 24.856], [9.594, 7.555, 17.363], [4.467, 8.701, 24.434], [7.965, 1.978, 23.042], [6.08, 2.928, 18.071], [6.215, 6.114, 23.334], [8.918, 5.446, 18.834], [3.762, 10.702, 18.987], [7.927, 7.888, 19.438], [2.828, 10.484, 16.655], [2.716, 7.554, 24.859], [9.687, 5.971, 21.12], [6.215, 0.865, 23.332], [9.716, 7.554, 24.858], [6.24, 0.542, 21.164], [4.85, 2.734, 19.554], [4.464, 4.701, 22.851], [0.987, 9.901, 20.675], [7.965, 9.952, 22.847], [0.789, 4.444, 20.724], [4.464, 9.951, 22.849], [3.93, 6.743, 18.88], [2.713, 9.996, 24.807], [2.715, 0.866, 23.333], [0.966, 7.229, 23.043], [9.716, 0.866, 23.331], [6.216, 2.305, 24.857], [6.215, 4.746, 24.809], [3.383, 2.979, 15.073], [9.831, 8.605, 20.699], [7.966, 3.45, 24.433], [4.466, 1.979, 23.044], [1.259, 1.464, 15.155], [4.466, 7.227, 23.046], [7.964, 4.702, 22.849], [2.713, 4.746, 24.81], [9.494, 1.816, 19.58], [9.716, 6.115, 23.334], [7.928, 9.642, 20.733], [5.465, 3.434, 12.123], [9.523, 4.802, 15.486], [2.978, 0.709, 14.559], [3.023, 2.056, 19.656], [9.715, 4.744, 24.806], [6.073, 8.48, 21.124], [0.793, 0.831, 16.911], [6.216, 9.996, 24.806], [9.64, 4.032, 17.369], [8.146, 4.616, 20.687], [4.466, 3.45, 24.434], [9.799, 0.558, 21.218], [7.573, 3.951, 13.581], [2.663, 2.507, 17.705], [9.133, 8.432, 15.688], [7.761, 3.128, 19.276], [1.118, 4.159, 16.536], [4.599, 10.083, 17.347], [0.889, 0.769, 19.146], [2.334, 3.336, 20.901], [10.784, 3.493, 18.998], [4.663, 4.246, 17.273], [9.674, 2.03, 17.364], [7.143, 1.383, 14.588], [6.644, 10.291, 14.572], [10.084, 2.951, 11.54], [7.326, 9.422, 16.034], [8.01, 6.901, 15.11], [4.895, 10.386, 15.223], [4.861, 6.313, 16.546], [3.096, 5.773, 16.27], [9.773, 7.233, 19.227], [5.687, 1.13, 17.356], [3.769, 8.845, 11.84], [5.392, 9.016, 18.781], [1.004, 6.001, 19.182], [7.459, 3.985, 16.711], [4.598, 8.081, 16.481], [2.448, 7.098, 19.777], [7.752, 5.025, 15.118], [2.856, 3.858, 16.468]]}, "run_times": ["melt and quench of 2 cells with the learned potential PET-MAD, 64 runs (174 atoms): 3,138 to 5,772 s each on 4 vCPUs (AMD EPYC, Intel Xeon).", "r²SCAN relaxation, 128 runs (174 atoms): 139 to 947 s each on 16 vCPUs (AMD EPYC, Intel Xeon).", "HSE06 single point, 4 runs (174 atoms): 534 to 1,585 s each on 16 vCPUs (AMD EPYC, Intel Xeon)."]}